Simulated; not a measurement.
{"formula": "CaRh2P2", "space_group": "I4/mmm", "property": "surface energy and work function", "of": {"face": "(0 0 1)", "terminations": ["Ca, with P at 1.12 Å beneath it as cut", "P, with 2 Rh at 1.30 Å beneath it as cut"]}, "method": {"name": "r²SCAN on a slab", "program": "dft", "known_error": "In our r²SCAN tests, work functions were 0.2 eV too low on average and up to 0.7 (37 faces of 16 crystals), and five elements' mean surface energies within 21% of measurement; compounds' are untested."}, "notes": ["The surface stress is rough: in our test on one face of a metal, it went from 0.8 to 1.9 N/m with the mesh and the thickness.", "The cut breaks 24.9 Ca–P (3.05 Å) and 6.2 P–P (2.24 Å) bonds per nm², for the two new faces together.", "The slab's two sides differ, so its energy and stress are their means, and any pair of numbers is in the order of the terminations.", "The slab is bare and stoichiometric. A learned potential (PET-OMat) chose its cut and starting positions, from which r²SCAN relaxed it, with its middle held. A reconstruction may have been missed, and no other thickness was tried.", "The remaining notes are on the crystal's structure and ground state.", "A real form can lie above another if it is made at high pressure or temperature. DFT can also misrank two forms, as r²SCAN puts rutile above anatase, and hcp Co above bcc."], "values": {"mean_surface_energy_J_per_m2": 0.99, "work_function_eV": [2.32, 4.8], "mean_tensile_surface_stress_averaged_over_directions_N_per_m": 1.8, "outer_atoms_move_out_from_slab_middle_A": [{"Ca": -0.1}, {"P": -0.14}]}, "structure": {"cell": {"a": 4.009, "c": 9.684}, "sites": [["Ca", "2a", 0, 0, 0], ["Rh", "4d", 0, 0.5, 0.25], ["P", "4e", 0, 0, 0.3843]], "relaxed_in": "r²SCAN", "starting_structure": "a calculated one from the Materials Project", "slab": {"atoms": 15, "thickness_A": 14.5, "surface_cell": {"a": 4.01, "b": 4.01, "gamma": 90.0}}}, "ground_state": {"method": "r²SCAN", "program": "dft", "energy_above_hull_meV_per_atom": 32, "magnetic_order": "none"}, "notes_on_the_results": {"notes": ["Another cut of this face gives 1.0 J/m².", "The remaining notes are on the crystal's structure and ground state.", "The crystal lies 32 meV per atom above another structure of this formula, one built by analogy with a form of CaIr₂P₂, in space group P3_221."]}, "run_times": {"this_property": ["The learned potential PET-OMat, first guess at the structure, which DFT may not use (5 atoms): 12 s on 4 vCPUs (AMD EPYC).", "The learned potential PET-OMat, screening and relaxations of candidate slabs, 3 runs (at most 112 atoms): from 31 s (1 face) to 89 s (12 faces) on 16 vCPUs (AMD EPYC), summing to 2.7 min.", "r²SCAN relaxation in a fixed cell, 4 runs (cell with vacuum, 5 steps): from 15 s (15 atoms, 81 k-points) to 48 s (30 atoms, 45 k-points) on 16 vCPUs (AMD EPYC), summing to 1.9 min.", "r²SCAN single point, 4 runs: from 18 s (10 atoms, 1,372 k-points) to 85 s (30 atoms, 98 k-points, cell with vacuum) on 16 vCPUs (AMD EPYC), summing to 2.9 min.", "r²SCAN single point, 4 runs: from 12 s (5 atoms, 14×14×14 k-mesh) to 43 s (5 atoms, 2,548 k-points) on 4 vCPUs (AMD EPYC), summing to 2.2 min.", "Together these used 2.2 vCPU-hours.", "These runs were for 4 cuts of its faces together."]}}